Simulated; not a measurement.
{"formula": "AgGaSiS4", "space_group": "I-4", "property": "point defect", "of": {"defect": "Ag vacancy"}, "method": {"name": "r²SCAN supercell at one k-point, searched from several starting structures in PBEsol, corrected for its size, and set against HSE06's band edges", "program": "VASP 6.6.1, with our DFT code for the band edges and the permittivity, and pydefect 0.10.1 for the correction", "known_error": "This sort of defect wasn't checked systematically, but donors' levels deeper than 0.1 eV were 0.4 eV from measured ones on average, and anion vacancies' 0.6 eV, and localised holes were up to 0.8 eV too deep; formation energies were 0.5 eV off for Schottky and Frenkel pairs, nearly all in halides, and a like calculation of neutral oxygen vacancies was 0.8 eV off."}, "notes": ["Charges from +1 to −1 were calculated, in a supercell of 56 atoms whose images lie 11.5 Å apart. There, at one mean-value k-point, away from Γ, VASP relaxed eight defect structures with PBEsol, and then, with r²SCAN, the best at each charge that the defect held. A relaxation stops, often at its first step in the second functional, once it is predicted to gain under 4 meV more in the first or 8 meV in the second, and that gain is counted. One that runs out of steps may have up to 50 meV left. The size correction (after Kumagai and Oba) uses a static permittivity of 8.1 to 8.2 by axis.", "The remaining notes are on the crystal's structure and ground state.", "r²SCAN puts Cu's and Ag's filled d levels too high, so such a compound's gap is typically 0.6 to 1.1 eV too narrow, and can close."], "caution": "Some of these results are doubtful; see the notes after them.", "values": {"host_band_gap_eV": 3.56, "stable_charges": [0, -1], "further_charges_may_be_stable": true, "transition_levels": [{"charges": "0/-1", "above_valence_band_eV": 0.29, "below_conduction_band_eV": 3.27}], "formation_energy_with_fermi_level_at_valence_band_top_eV": {"+1": 1.41, "0": 1.25, "-1": 1.54}, "formation_energy_with_fermi_level_in_mid_gap_eV": -0.24, "growth_for_these_energies": {"favours_the_defect": "most", "chemical_potentials_from_elements_at_0_K_eV": {"Ag": -0.5}, "in_equilibrium_with": ["elemental S", "solid AgGaS₂ from the Materials Project", "solid Ga₂S₃ from the Materials Project"]}, "opposite_growth": {"chemical_potentials_from_elements_at_0_K_eV": {"Ag": 0.0}, "in_equilibrium_with": ["elemental Ag"], "adds_to_formation_energy_eV": 0.5}, "unpaired_electrons": {"0": 1, "-1": 0}}, "structure": {"cell": {"a": 5.735, "c": 9.425}, "sites": [["Ag", "2a", 0, 0, 0], ["Ga", "2b", 0, 0, 0.5], ["Si", "2c", 0, 0.5, 0.25], ["S", "8g", 0.2093, 0.253, 0.3617]], "relaxed_in": "r²SCAN", "starting_structure": "a calculated one from the Alexandria database"}, "ground_state": {"method": "r²SCAN", "program": "our DFT code", "energy_above_hull_meV_per_atom": 0, "magnetic_order": "none"}, "notes_on_the_results": {"notes": ["Aligned by the mean electrostatic potential, HSE06's valence-band top lies 0.53 eV below r²SCAN's, and its conduction-band bottom 0.21 eV above r²SCAN's, whose gap is 2.82 eV with the supercell's settings. Unless it is said below, a deep level stays put while those edges move, so its depth changes by that edge's shift.", "At the level (0/−1) the hole is localised on a pair of S that were 3.68 Å apart, though it is at the point of spreading. Its energy is taken from the orbital that it empties, in the distorted cell with that orbital filled, since r²SCAN would spread it out, and moves with the valence-band top from r²SCAN to HSE06. In our tests holes that spread this far over their neighbours came out 0.2 to 0.3 eV too deep in a cell of the usual size. So this acceptor may really be shallow. It isn't known whether the defect can turn positive, since no starting structure put a second hole into the first one's distortion.", "At a charge of −1, its 4 nearest S (at first 2.55 Å away) move about 0.15 Å inwards. At a charge of 0 the defect has the localised hole. It is shared by two S, which close from 3.68 to 3.36 Å and hold 26% of its orbital each.", "At a charge of +1 it or the atoms near it can rearrange, but the best such structure that was found misses being stable by 0.17 eV where it comes nearest: one S atom nearby moves 1.1 Å, and then has 1 S at 2.10 Å and 1 Ga at 2.34 Å, while one other S atom moves 0.9 Å.", "The following capture's numbers are only for information, and aren't settled, since the carrier is loosely trapped, and in GaN such a one's emission came out 0.8 eV too low. At a charge of 0 the defect can capture an electron from the conduction-band bottom, which frees 3.27 eV. The atoms then move, by 2.7 amu^½ Å in mass-weighted distance, and give 0.46 eV to phonons, so the emission peaks at 2.81 eV. Of that relaxation, 0.12 eV is the correction for the cell's size, mostly for the ions' polarisation beyond it. The motion and its forces are only those within the cell. By the forces that set off that motion, the phonons' mean energy is 32 meV, and so the Huang–Rhys factor is 14. That makes the band 0.28 eV wide at half its height in the cold, and 0.38 eV at 300 K. The two states' parabolas cross 4.3 eV up, which is the classical barrier to capture without light. Any error in HSE06's gap passes into these energies.", "With the Fermi level at the valence-band top, Ga on Ag's site and a distant vacancy of Ga together cost 0.6 eV less, so there this vacancy may turn into such a pair.", "With the Fermi level less than 2.02 eV below the conduction-band bottom its energy is below zero, so it would form until it had pushed the Fermi level back.", "Only the nearest neighbours are listed, so longer bonds may be left out. HSE06 often makes so wide a gap too narrow, by a few tenths of an eV or, in the widest, by over 2 eV, so levels may lie further from one edge or both than is given, and one just inside the true gap may be missed. The edges' error also passes into the formation energies of charged states, and of those with a shallow or localised carrier."]}, "run_times": {"this_property": ["Our DFT code, r²SCAN single point (7 atoms, 4×4×4 k-mesh): 6 s on 4 vCPUs (AMD EPYC).", "Our DFT code, HSE06 single point with band energies (7 atoms, 4×4×4 k-mesh, bands at 3 k-points): 27 s on 16 vCPUs (AMD EPYC).", "Our DFT code, r²SCAN single point with band energies (7 atoms, 5×5×5 k-mesh, bands at 4 k-points): 7 s on 4 vCPUs (AMD EPYC).", "Our DFT code, r²SCAN DFPT Γ-point phonons, permittivity and Born charges with their ground state (7 atoms, 4×4×4 k-mesh, further k-points of its own for the field's response): 15 s on 16 vCPUs (AMD EPYC).", "pydefect, finite-size charge corrections, 11 runs: 2 s each on 4 vCPUs (Intel Xeon), summing to 22 s.", "Its runs, timed or not, include those on the perfect crystal, and any on an element, but not those behind its hull of competing phases."]}}